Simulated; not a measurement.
{"formula": "Sr5Al2F16", "space_group": "Ccce", "property": "electronic permittivity and Born charges", "method": {"name": "HSE06 perturbation theory, with the ions held, on the structure from r²SCAN", "program": "dft", "known_error": "In our tests of HSE06 on 19 crystals without moments, the electronic permittivity was typically 2% from the measured one, and at worst 35% too low."}, "notes": ["The indices and the reflectance, at normal incidence, hold well below the gap and above the vibrations, and the polarisability is by Clausius and Mossotti's relation. A single permittivity is a mean over directions, and the single index and the reflectance follow from the mean electronic permittivity. The principal indices are listed lowest first, and the birefringence is their spread.", "Tensors have x along a and y in the plane of a and b, and a Born tensor is that of the atom at its site's listed position, with a row for each direction of the field. An element's sites are numbered in the structure's order.", "The structure's stability wasn't tested in HSE06.", "The remaining notes are on the crystal's structure and ground state.", "The gap of a halide in r²SCAN is typically 25 to 35% too narrow, by our tests."], "values": {"electronic_permittivity": 2.04, "refractive_index": 1.43, "principal_refractive_indices": [1.426, 1.427, 1.436], "birefringence": 0.009, "reflectance_below_the_gap": 0.031, "electronic_polarisability_Å3_per_formula_unit": 20.2, "electronic_permittivity_tensor": [[2.03, 0, 0], [0, 2.06, 0], [0, 0, 2.04]], "born_charges_e": [{"site": "Sr1", "mean": 2.45, "tensor": [[2.18, 0, 0], [0, 2.69, 0], [0, 0, 2.48]]}, {"site": "Sr2", "mean": 2.4, "tensor": [[2.46, -0.1, 0], [-0.06, 2.55, 0], [0, 0, 2.18]]}, {"site": "Sr3", "mean": 2.41, "tensor": [[2.35, 0.04, 0], [0.05, 2.42, 0], [0, 0, 2.46]]}, {"site": "Al", "mean": 2.87, "tensor": [[2.9, 0.06, 0], [-0.01, 2.75, 0], [0, 0, 2.97]]}, {"site": "F1", "mean": -1.09, "tensor": [[-1.32, 0.14, 0.03], [0.11, -1.12, -0.15], [0.07, -0.18, -0.83]]}, {"site": "F2", "mean": -1.08, "tensor": [[-0.97, 0.17, 0.08], [0.19, -1.11, -0.17], [0.07, -0.15, -1.17]]}, {"site": "F3", "mean": -1.1, "tensor": [[-0.91, 0.28, -0.09], [0.25, -1.14, 0.12], [-0.07, 0.15, -1.25]]}, {"site": "F4", "mean": -1.18, "tensor": [[-1.2, 0.08, 0.08], [0.09, -1.17, 0.09], [0.12, 0.07, -1.18]]}]}, "structure": {"origin_choice": 2, "cell": {"a": 7.457, "b": 12.487, "c": 14.084}, "sites": [["Sr", "4a", 0, 0.25, 0.25], ["Sr", "8g", 0, 0.25, 0.5332], ["Sr", "8h", 0.25, 0, 0.1221], ["Al", "8h", 0.25, 0, 0.3711], ["F", "16i", 0.0494, 0.0838, 0.8715], ["F", "16i", 0.1479, 0.081, 0.4623], ["F", "16i", 0.164, 0.0841, 0.2792], ["F", "16i", 0.1907, 0.1979, 0.1038]], "relaxed_in": "r²SCAN", "starting_structure": "a measured one from the Crystallography Open Database"}, "ground_state": {"method": "r²SCAN", "program": "dft", "energy_above_hull_meV_per_atom": 0, "magnetic_order": "none"}, "run_times": {"this_property": ["HSE06 single point (46 atoms, 4 k-points): 19 s on 16 vCPUs (AMD EPYC).", "HSE06 DFPT permittivity and Born charges with their ground state (46 atoms, 4 k-points): 15 min on 16 vCPUs (AMD EPYC).", "Together these used 4.1 vCPU-hours."]}}